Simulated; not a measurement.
{"formula": "HfTiON2", "space_group": "I4mm", "property": "band gap", "method": {"name": "HSE06, without phonons or spin–orbit coupling, but for the values that name the coupling", "program": "dft", "known_error": "In our tests on 25 oxides of early transition metals to which it gave 2 to 4 eV, HSE06 missed the measured gap, mostly an edge of absorption, by 0.4 eV on average, and was usually too wide."}, "notes": ["HSE06's band edges were sought on its k-mesh, at points where the ground state's bands lie at or near their edges, and where its own levels pointed to a narrower gap. So a place that symmetry doesn't fix is usually taken from those bands, and is only rough.", "The change that spin–orbit coupling makes to the gap is from HSE06 made self-consistent with it.", "Coordinates of k are in the reciprocal axes of the conventional cell."], "values": {"band_gap_eV": 2.14, "gap_type": "indirect", "valence_top_at": "near k = (0.24, 0.24, 0.86)", "conduction_bottom_at": "Γ", "least_direct_gap_eV": 2.54, "least_direct_gap_at": "Γ", "band_gap_with_spin_orbit_eV": 2.14, "least_direct_gap_with_spin_orbit_eV": 2.47}, "structure": {"cell": {"a": 3.882, "c": 10.405}, "sites": [["Hf", "2a", 0, 0, 0], ["Ti", "2a", 0, 0, 0.3604], ["O", "2a", 0, 0, 0.189], ["N", "4b", 0, 0.5, 0.4233]], "relaxed_in": "r²SCAN", "starting_structure": "a calculated one from the Open Quantum Materials Database"}, "ground_state": {"method": "r²SCAN", "program": "dft", "energy_above_hull_meV_per_atom": 116, "band_gap_eV": 1.38, "band_gap_with_spin_orbit_eV": 1.38, "magnetic_order": "none"}, "notes_on_the_results": {"notes": ["The remaining notes are on the crystal's structure and ground state.", "The crystal's relaxation began in space group Cm with 5 atoms in the primitive cell, and ended within 0.03 Å of the higher symmetry of space group I4mm."]}, "run_times": {"this_property": ["HSE06 single point with band energies, 2 runs (5 atoms): 10 s (75 k-points, bands at 1 k-point) and 15 s (243 k-points, bands at 4 k-points) on 16 vCPUs (Intel Xeon).", "HSE06+SOC single point with band energies (5 atoms, 75 k-points, bands at 1 k-point): 50 s on 16 vCPUs (Intel Xeon).", "Together these used 20 vCPU-minutes."]}}